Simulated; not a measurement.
{"formula": "FePd6Pt3", "space_group": "P2_1/m", "property": "magnetic ground state among collinear orders", "method": {"name": "r²SCAN", "program": "dft", "known_error": "On metals of V to Ni other than oxides and halides in our tests, it told rightly whether a magnet has a net moment or is an antiferromagnet in 82 of 96, made strong magnets' net moments 14% too large on average, and gave moments to 13 of 22 that have no magnetic order. Its competing phases and elements may have used any of our builds. Put on one zero, their energies agreed within 0.13 meV per atom in nine of ten, but about one magnetic run in fifty ended in another state."}, "notes": ["The moments are spins alone, and a site's is that within a sphere whose radius is about 0.4 of its atom's shortest bond.", "A label such as Pd1 counts that element's sites, in the structure's order.", "The values with spin–orbit coupling rest on a further run, with no atom moved and the spins started along c. All the others leave it out.", "Moments that are too large can reverse the polarisation's sign, as they do in iron.", "r²SCAN puts the magnetic metals Cr, Fe and Co too low in energy beside many of their compounds, so one that has been made can seem unstable, most of all where that element is among its competing phases.", "In our tests r²SCAN made most magnetic metals' net moments too large, a few by over half. A weak moment can be several times too large, and even a large one may not be real."], "caution": "Some of these results are doubtful; see the notes after them.", "values": {"magnetic_order": "ferromagnetic", "kind_of_order_is_decided_in_this_method": true, "net_moment_μB_per_formula_unit": 6.2, "magnetisation_T": 0.49, "site_moments_μB": {"Fe": 3.54, "Pd1": 0.38, "Pd2": 0.33, "Pd3": 0.31, "Pd4": 0.37, "Pd5": 0.33, "Pd6": 0.33, "Pt1": 0.33, "Pt2": 0.23, "Pt3": 0.25}, "spin_polarisation_at_fermi_level_percent": -36, "with_spin_orbit": {"sizes_of_spin_moments_μB": {"Fe": 3.54, "Pd": {"from": 0.2, "to": 0.35}, "Pt": 0.18}, "net_spin_moment_μB_per_formula_unit": 5.6}, "without_it_on_the_same_k_points": {"sizes_of_spin_moments_μB": {"Fe": 3.54, "Pd": 0.33, "Pt": 0.26}, "net_spin_moment_μB_per_formula_unit": 6.1}, "list_of_orders": [{"order": "parallel spins", "energy_meV_per_magnetic_atom": 0}, {"order": "spins opposed in none of the Fe–Fe pairs at 2.92 Å, none at 7.13 Å and half at 8.17 Å", "energy_meV_per_magnetic_atom": 14.5}, {"order": "spins opposed in none of the Fe–Fe pairs at 2.92 Å, none at 7.13 Å and all at 8.17 Å", "energy_meV_per_magnetic_atom": 27}, {"order": "spins opposed in none of the Fe–Fe pairs at 2.92 Å, all at 7.13 Å and none at 8.17 Å", "energy_meV_per_magnetic_atom": 31}, {"order": "spins opposed in all of the Fe–Fe pairs at 2.92 Å, none at 7.13 Å and all at 8.17 Å", "energy_meV_per_magnetic_atom": 100}]}, "structure": {"cell": {"a": 8.68, "b": 3.912, "c": 8.726, "beta": 90.57}, "sites": [["Fe", "2e", 0.0556, 0.25, 0.3893], ["Pd", "2e", 0.1353, 0.25, 0.6846], ["Pd", "2e", 0.3435, 0.25, 0.3021], ["Pd", "2e", 0.5523, 0.25, 0.9007], ["Pd", "2e", 0.768, 0.25, 0.5032], ["Pd", "2e", 0.8501, 0.25, 0.8003], ["Pd", "2e", 0.9522, 0.25, 0.1051], ["Pt", "2e", 0.2497, 0.25, 0.9926], ["Pt", "2e", 0.4497, 0.25, 0.5995], ["Pt", "2e", 0.6521, 0.25, 0.2052]], "relaxed_in": "r²SCAN", "starting_structure": "a calculated one from the Alexandria database"}, "ground_state": {"method": "r²SCAN", "program": "dft", "energy_above_hull_meV_per_atom": 39}, "notes_on_the_results": {"notes": ["By their coarse meshes of k-points, the list's energies can be several meV off.", "The polarisation is averaged over about 0.1 eV, and is negative since it favours the minority spin.", "This is the lowest state found from 12 collinear starts. The list's distances and energies, per Fe, are from rougher runs with fewer k-points, on the structure relaxed from parallel spins. With the two compared states relaxed and with the full k-points, the best other state of short period (spins opposed in none of the pairs at 2.92 Å, none at 7.13 Å and all at 8.17 Å) lies 25 meV per Fe higher. An order that turns over less often, as with two layers up and two down, or unevenly, as with one spin in four, lies closer to parallel spins, at +14.4 meV per Fe with the full k-points, but isn't counted as the best other state. The list leaves out further states, from +39 up."]}}